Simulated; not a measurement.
{"formula": "Cs4B9Se9", "space_group": "P-1", "property": "spin–orbit splittings at the band edges", "method": {"name": "r²SCAN with spin–orbit coupling", "program": "dft", "known_error": "In our tests on 11 semiconductors with no atom heavier than tellurium, r²SCAN's split-off energies were typically 5% under the measured ones (in Carrier and Wei, arXiv:cond-mat/0403409), while its gaps are usually too narrow, and its spin splittings have had only one test against measurement (Sakano et al., arXiv:1205.3005)."}, "notes": ["The bands, and so the gap, were made self-consistent with spin–orbit coupling, with no atom moved.", "The crystal has an inversion, which with time reversal keeps every level twofold, so no band's spins are split.", "Coordinates of k are in the reciprocal axes of the conventional cell.", "The remaining notes are on the crystal's structure and ground state.", "The gap in r²SCAN+rVV10 is typically 20 to 30% too narrow, by our tests."], "values": {"r²SCAN_gap_without_the_coupling_eV": 2.79, "r²SCAN_gap_with_the_coupling_eV": 2.78, "valence_top_at": "zone-boundary point k = (0.5, 0, 0)", "conduction_bottom_at": "Γ", "valence_spin_splitting_meV": 0, "valence_spin_splitting_coefficient_α_eV_Å": 0, "conduction_spin_splitting_meV": 0, "conduction_spin_splitting_coefficient_α_eV_Å": 0}, "structure": {"cell": {"a": 10.652, "b": 10.712, "c": 11.031, "alpha": 103.53, "beta": 91.33, "gamma": 109.39}, "sites": [["Cs", "2i", 0.0048, 0.1423, 0.3741], ["Cs", "2i", 0.3686, 0.1123, 0.134], ["Cs", "2i", 0.3741, 0.7458, 0.5263], ["Cs", "2i", 0.3821, 0.3289, 0.7426], ["B", "2i", 0.025, 0.3822, 0.8787], ["B", "2i", 0.0311, 0.658, 0.9803], ["B", "2i", 0.0374, 0.4902, 0.1449], ["B", "2i", 0.1311, 0.5591, 0.9186], ["B", "2i", 0.1354, 0.4539, 0.022], ["B", "2i", 0.1374, 0.6233, 0.0832], ["B", "2i", 0.181, 0.857, 0.3066], ["B", "2i", 0.2367, 0.8307, 0.8552], ["B", "2i", 0.253, 0.423, 0.2589], ["Se", "2i", 0.0175, 0.2289, 0.7297], ["Se", "2i", 0.0823, 0.8419, 0.9464], ["Se", "2i", 0.0974, 0.4744, 0.311], ["Se", "2i", 0.2637, 0.0131, 0.4434], ["Se", "2i", 0.2775, 0.6578, 0.8283], ["Se", "2i", 0.2896, 0.4067, 0.0801], ["Se", "2i", 0.2895, 0.7749, 0.1938], ["Se", "2i", 0.3424, 0.9815, 0.796], ["Se", "2i", 0.3662, 0.3969, 0.3789]], "relaxed_in": "r²SCAN+rVV10", "starting_structure": "a measured one from the Crystallography Open Database"}, "ground_state": {"method": "r²SCAN+rVV10", "program": "dft", "energy_above_hull_meV_per_atom": 0, "magnetic_order": "none"}, "notes_on_the_results": {"notes": ["Without the coupling, neither edge is a threefold level that lies clear of the other bands, so no split-off energy is given."]}, "run_times": {"this_property": ["r²SCAN single point, 2 runs (44 atoms): 27 s (12 k-points) and 28 s (36 k-points) on 16 vCPUs (AMD EPYC).", "r²SCAN single point with band energies, 2 runs (44 atoms, 12 k-points): 39 s (bands at 45 k-points) and 56 s (bands at 53 k-points) on 16 vCPUs (AMD EPYC).", "r²SCAN+SOC single point with band energies (44 atoms, 12 k-points, with a search for the band edges over many further k-points): 77 s on 16 vCPUs (AMD EPYC).", "Together these used 61 vCPU-minutes."]}}